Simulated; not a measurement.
{"series": "Responses to fields and strains: ZrO2 with n Ca on cation sites and n anion vacancies, in a cell of 32 formula units, as a (001) film at 0% strain", "what_changes": "the number n", "about": "These values are gathered from the members' own records, and the series may have further members that aren't given here. A pair of members is compared in the methods that have both. The methods disagree on it if two put it in opposite orders, each by more than any stated margin, and it's otherwise too close to tell if one is within that margin. Signs are counted likewise. A percentage is null where the mean size is within the margin. Agreement between methods doesn't show that they're right.", "quantities": [{"quantity": "the polar phase's static permittivity normal to the film", "methods_and_checks": ["DFT, for one domain at 0 K, from structures that the learned potential PET-MAD proposed. Each functional has its own relaxations. Against measurements, the static permittivity of stress-free cells in r²SCAN+rVV10 had errors of −31 to +145% (8 values) in HfO2 and its alloys and −11 to +27% (6 values) in ZrO2 and its alloys."], "members": [{"member": "n = 0 (Zr32O64)", "r²SCAN+rVV10": 26.7, "r²SCAN": 27.6, "PBEsol": 27.4, "LDA": 25.5}, {"member": "n = 1 (Zr31CaO63)", "r²SCAN+rVV10": 27.6, "r²SCAN": 28.4, "PBEsol": 28.4, "LDA": 26.8}, {"member": "n = 2 (Zr30Ca2O62)", "note": "In every method the polar cell lies 41 to 42% of the way from the pure phase to the tetragonal phase, so its piezoelectric constants can be far from an undistorted one's.", "r²SCAN+rVV10": 38.8, "r²SCAN": 39.1, "PBEsol": 38.7}], "agreement": {"margin": 0.4, "all methods": {"on_each_member's_sign": {"agree": 3, "disagree": 0}, "on_each_pair's_order": {"agree": 3, "disagree": 0}}, "r²SCAN against r²SCAN+rVV10": {"on_each_member's_sign": {"agree": 3, "disagree": 0}, "on_each_pair's_order": {"agree": 3, "disagree": 0}, "mean_difference": 0.667, "mean_absolute_difference_as_percent_of_the_mean_size": 2.1, "mean_absolute_difference_in_changes_between_members_as_percent_of_their_mean_size": 5.0}, "PBEsol against r²SCAN+rVV10": {"on_each_member's_sign": {"agree": 3, "disagree": 0}, "on_each_pair's_order": {"agree": 3, "disagree": 0}, "mean_difference": 0.467, "mean_absolute_difference_as_percent_of_the_mean_size": 1.7, "mean_absolute_difference_in_changes_between_members_as_percent_of_their_mean_size": 7.4}, "LDA against r²SCAN+rVV10": {"on_each_member's_sign": {"agree": 2, "disagree": 0}, "on_each_pair's_order": {"agree": 1, "disagree": 0}, "mean_difference": -1.0, "mean_absolute_difference_as_percent_of_the_mean_size": 3.7, "mean_absolute_difference_in_changes_between_members_as_percent_of_their_mean_size": 44.4}}}, {"quantity": "the polar phase's e33, in C/m²", "methods_and_checks": ["DFT, for one domain at 0 K, from structures that the learned potential PET-MAD proposed. Each functional has its own relaxations. Signs are for an axis along the polarisation, as counted from the fluorite structure. This quantity wasn't checked against measurements in HfO2 or ZrO2."], "members": [{"member": "n = 0 (Zr32O64)", "r²SCAN+rVV10": -1.66, "r²SCAN": -1.49, "PBEsol": -1.57, "LDA": -1.78}, {"member": "n = 1 (Zr31CaO63)", "r²SCAN+rVV10": -1.49, "r²SCAN": -1.29, "PBEsol": -1.38, "LDA": -1.62}, {"member": "n = 2 (Zr30Ca2O62)", "note": "In every method the polar cell lies 41 to 42% of the way from the pure phase to the tetragonal phase, so its piezoelectric constants can be far from an undistorted one's.", "r²SCAN": 0.16, "PBEsol": 0.17}]}, {"quantity": "the polar phase's d33 with its plane clamped, in pm/V", "methods_and_checks": ["DFT, for one domain at 0 K, from structures that the learned potential PET-MAD proposed. Each functional has its own relaxations. Signs are for an axis along the polarisation, as counted from the fluorite structure. This quantity wasn't checked against measurements in HfO2 or ZrO2."], "members": [{"member": "n = 0 (Zr32O64)", "r²SCAN+rVV10": -4.42, "r²SCAN": -3.91, "PBEsol": -4.3, "LDA": -4.77}, {"member": "n = 1 (Zr31CaO63)", "r²SCAN+rVV10": -4.02, "r²SCAN": -3.44, "PBEsol": -3.84, "LDA": -4.36}, {"member": "n = 2 (Zr30Ca2O62)", "note": "In every method the polar cell lies 41 to 42% of the way from the pure phase to the tetragonal phase, so its piezoelectric constants can be far from an undistorted one's.", "r²SCAN": 0.45, "PBEsol": 0.48}]}, {"quantity": "the tetragonal phase's static permittivity normal to the film, with its fourfold axis in the film's plane", "methods_and_checks": ["DFT, for one domain at 0 K, from structures that the learned potential PET-MAD proposed. Each functional has its own relaxations. Against measurements, the static permittivity of stress-free cells in r²SCAN+rVV10 had errors of −31 to +145% (8 values) in HfO2 and its alloys and −11 to +27% (6 values) in ZrO2 and its alloys."], "members": [{"member": "n = 0 (Zr32O64)", "r²SCAN+rVV10": 69.7, "r²SCAN": 81.7, "PBEsol": 76.4, "LDA": 58.3}, {"member": "n = 1 (Zr31CaO63)", "r²SCAN+rVV10": 66.4, "r²SCAN": 79.7, "PBEsol": 73.8, "LDA": 55.0}], "agreement": {"margin": 0.6, "all methods": {"on_each_member's_sign": {"agree": 2, "disagree": 0}, "on_each_pair's_order": {"agree": 1, "disagree": 0}}, "r²SCAN against r²SCAN+rVV10": {"on_each_member's_sign": {"agree": 2, "disagree": 0}, "on_each_pair's_order": {"agree": 1, "disagree": 0}, "mean_difference": 12.6, "mean_absolute_difference_as_percent_of_the_mean_size": 18.6, "mean_absolute_difference_in_changes_between_members_as_percent_of_their_mean_size": 39.4}, "PBEsol against r²SCAN+rVV10": {"on_each_member's_sign": {"agree": 2, "disagree": 0}, "on_each_pair's_order": {"agree": 1, "disagree": 0}, "mean_difference": 7.05, "mean_absolute_difference_as_percent_of_the_mean_size": 10.4, "mean_absolute_difference_in_changes_between_members_as_percent_of_their_mean_size": 21.2}, "LDA against r²SCAN+rVV10": {"on_each_member's_sign": {"agree": 2, "disagree": 0}, "on_each_pair's_order": {"agree": 1, "disagree": 0}, "mean_difference": -11.4, "mean_absolute_difference_as_percent_of_the_mean_size": 16.8, "mean_absolute_difference_in_changes_between_members_as_percent_of_their_mean_size": 0.0}}}, {"quantity": "the monoclinic phase's static permittivity normal to the film, with its long axis (when stress-free) along the film's normal and its twofold axis in the film's plane", "methods_and_checks": ["DFT, for one domain at 0 K, from structures that the learned potential PET-MAD proposed. Each functional has its own relaxations. Against measurements, the static permittivity of stress-free cells in r²SCAN+rVV10 had errors of −31 to +145% (8 values) in HfO2 and its alloys and −11 to +27% (6 values) in ZrO2 and its alloys."], "members": [{"member": "n = 0 (Zr32O64)", "r²SCAN+rVV10": 16.4, "r²SCAN": 16.8, "PBEsol": 17.0, "LDA": 16.0}, {"member": "n = 1 (Zr31CaO63)", "r²SCAN+rVV10": 16.4, "r²SCAN": 16.8, "PBEsol": 17.0, "LDA": 16.0}, {"member": "n = 2 (Zr30Ca2O62)", "r²SCAN+rVV10": 16.4, "r²SCAN": 16.8, "PBEsol": 17.0}], "agreement": {"margin": 0.2, "all methods": {"on_each_member's_sign": {"agree": 3, "disagree": 0}, "on_each_pair's_order": {"agree": 0, "disagree": 0, "too_close_to_tell": 3}}, "r²SCAN against r²SCAN+rVV10": {"on_each_member's_sign": {"agree": 3, "disagree": 0}, "on_each_pair's_order": {"agree": 0, "disagree": 0, "too_close_to_tell": 3}, "mean_difference": 0.4, "mean_absolute_difference_as_percent_of_the_mean_size": 2.4, "mean_absolute_difference_in_changes_between_members_as_percent_of_their_mean_size": null}, "PBEsol against r²SCAN+rVV10": {"on_each_member's_sign": {"agree": 3, "disagree": 0}, "on_each_pair's_order": {"agree": 0, "disagree": 0, "too_close_to_tell": 3}, "mean_difference": 0.6, "mean_absolute_difference_as_percent_of_the_mean_size": 3.7, "mean_absolute_difference_in_changes_between_members_as_percent_of_their_mean_size": null}, "LDA against r²SCAN+rVV10": {"on_each_member's_sign": {"agree": 2, "disagree": 0}, "on_each_pair's_order": {"agree": 0, "disagree": 0, "too_close_to_tell": 1}, "mean_difference": -0.4, "mean_absolute_difference_as_percent_of_the_mean_size": 2.4, "mean_absolute_difference_in_changes_between_members_as_percent_of_their_mean_size": null}}}]}